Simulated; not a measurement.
{"formula": "Mo4GaAlC2", "space_group": "P-6m2", "property": "Bader charges", "method": {"name": "r²SCAN, with Bader's analysis of the density", "program": "our DFT code", "known_error": "In our tests on over 100 crystals, our DFT code's and VASP's mean charges of an element differed by 0.01 e in the median, and by about 0.3 e at most, in perchlorates, where our DFT code's match a calculation with all the electrons."}, "notes": ["Sites are numbered by element in the order of the structure's list, and are given only where an element's atoms differ by 0.05 e or more.", "A Bader charge is not an oxidation state: in a salt it's usually smaller, and in an alloy it also counts how the atoms share the space.", "Our own script averages the atoms' charges, and gives any maximum of the density on a bond between two like atoms of a non-metal or metalloid to those atoms.", "Electrons between the atoms, as in an electride, count as an atom's unless the density has a maximum there."], "structure": {"cell": {"a": 3.033, "c": 13.285}, "sites": [["Mo", "2g", 0, 0, 0.3376], ["Mo", "2h", "1/3", "2/3", 0.1595], ["Ga", "1a", 0, 0, 0], ["Al", "1d", "1/3", "2/3", 0.5], ["C", "2i", "2/3", "1/3", 0.2486]], "relaxed_in": "r²SCAN", "starting_structure": "a calculated one, made by putting other elements into a structure from the Materials Project or the Crystallography Open Database and relaxing it with the learned potential PET-OMat"}, "values": {"mean_charges_e": {"Mo": 0.62, "Ga": -0.22, "Al": 0.65, "C": -1.45}, "charges_of_unlike_sites_e": {"Mo1": 0.4, "Mo2": 0.83}, "mean_basin_volumes_Å3": {"Mo": 14.8, "Ga": 16.0, "Al": 12.6, "C": 9.0}}, "ground_state": {"method": "r²SCAN", "program": "our DFT code", "energy_above_hull_meV_per_atom": 58, "magnetic_order": "none"}, "run_times": {"this_property": ["Our DFT code, r²SCAN single point with Bader charges (8 atoms, 1,024 k-points): 24 s on 4 vCPUs (AMD EPYC)."]}}